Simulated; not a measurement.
{"formula": "Be2(AsO4)(OH)·2H2O", "space_group": "P2_1/c", "property": "one free layer's structure and bands, and the energy to peel it off the crystal", "method": {"name": "r²SCAN+rVV10, with HSE06 for the gap that is marked so", "program": "dft", "known_error": "In our tests its exfoliation energies lay within the wide scatter of measurements for three crystals and 35% under the one measurement for a fourth, the gaps of 11 monolayers were on average a fifth narrower than tunnelling spectra give on a substrate (which itself narrows them), and the ionisation energies of three dichalcogenides were within 0.15 eV of the usual values on a substrate, so that with the narrow gaps their affinities came out 0.4 to 0.6 eV too large, while wide-gap BN's ionisation energy was 1.5 eV too small. Those tests were all without HSE06."}, "notes": ["Energies are for each Å² that the layer has in the crystal.", "The layers touch through hydrogen atoms and may be held by hydrogen bonds, which hold none of the crystals in our tests.", "X lies along the layer's a, and Y along its b.", "The layer's values leave out spin–orbit coupling.", "The shortest contact between the crystal's layers is H–O.", "The layer was relaxed with about 14 Å of vacuum between its images, keeping its symmetry, and wasn't tested for distortions or unstable vibrations. Its cell is converged to about 0.3% by its stress, with any steps made between relaxations in fixed cells.", "The space group and the ground state are the bulk crystal's, as are the sizes of the errors in the later notes, though their warnings about the method hold for the layer too.", "The remaining notes are on the crystal's structure and ground state.", "The gap in r²SCAN+rVV10 is typically 20 to 30% too narrow, by our tests."], "caution": "Some of these results are doubtful; see the notes after them.", "structure": {"free_layer": {"layer_group_in_its_standard_setting": "p2_1/b11", "cell": {"a": 8.992, "b": 10.333, "gamma": 90.0}, "columns": ["element", "x", "y", "height_Å"], "atoms": [["Be", 0.003, 0.5845, -1.42], ["Be", 0.503, 0.9155, -1.42], ["Be", 0.025, 0.1916, -0.163], ["Be", 0.525, 0.3084, -0.163], ["Be", 0.475, 0.6916, 0.163], ["Be", 0.975, 0.8084, 0.163], ["Be", 0.497, 0.0845, 1.42], ["Be", 0.997, 0.4155, 1.42], ["H", 0.4415, 0.839, -3.443], ["H", 0.9415, 0.661, -3.443], ["H", 0.0069, 0.7691, -2.522], ["H", 0.5069, 0.7309, -2.522], ["H", 0.3754, 0.5663, -1.393], ["H", 0.8754, 0.9337, -1.393], ["H", 0.0447, 0.9824, -1.337], ["H", 0.5446, 0.5176, -1.337], ["H", 0.1734, 0.3578, -0.072], ["H", 0.6734, 0.1422, -0.072], ["H", 0.3266, 0.8578, 0.072], ["H", 0.8266, 0.6422, 0.072], ["H", 0.4553, 0.4824, 1.337], ["H", 0.9554, 0.0176, 1.337], ["H", 0.1246, 0.0663, 1.393], ["H", 0.6246, 0.4337, 1.393], ["H", 0.4931, 0.2691, 2.522], ["H", 0.9931, 0.2309, 2.522], ["H", 0.0585, 0.339, 3.443], ["H", 0.5585, 0.161, 3.443], ["As", 0.3171, 0.1286, -0.781], ["As", 0.8171, 0.3714, -0.781], ["As", 0.1829, 0.6286, 0.781], ["As", 0.6829, 0.8714, 0.781], ["O", 0.0218, 0.68, -2.836], ["O", 0.5218, 0.82, -2.836], ["O", 0.415, 0.0404, -1.875], ["O", 0.915, 0.4596, -1.875], ["O", 0.479, 0.5963, -1.313], ["O", 0.979, 0.9037, -1.313], ["O", 0.134, 0.1175, -1.169], ["O", 0.634, 0.3825, -1.169], ["O", 0.1686, 0.5691, -0.807], ["O", 0.6686, 0.9309, -0.807], ["O", 0.3646, 0.287, -0.781], ["O", 0.8646, 0.213, -0.781], ["O", 0.4092, 0.8226, -0.433], ["O", 0.9092, 0.6774, -0.433], ["O", 0.0908, 0.3226, 0.433], ["O", 0.5908, 0.1774, 0.433], ["O", 0.1354, 0.787, 0.781], ["O", 0.6354, 0.713, 0.781], ["O", 0.3314, 0.0691, 0.807], ["O", 0.8314, 0.4309, 0.807], ["O", 0.366, 0.6175, 1.169], ["O", 0.866, 0.8825, 1.169], ["O", 0.021, 0.0963, 1.313], ["O", 0.521, 0.4037, 1.313], ["O", 0.085, 0.5404, 1.875], ["O", 0.585, 0.9596, 1.875], ["O", 0.4782, 0.18, 2.836], ["O", 0.9782, 0.32, 2.836]], "relaxed_in": "r²SCAN+rVV10"}, "bulk_crystal": {"cell": {"a": 6.441, "b": 11.032, "c": 9.048, "beta": 117.18}, "sites": [["Be", "4e", 0.0806, 0.1949, 0.0515], ["Be", "4e", 0.3195, 0.0774, 0.6257], ["H", "4e", 0.2059, 0.0189, 0.9858], ["H", "4e", 0.2177, 0.1891, 0.7785], ["H", "4e", 0.3008, 0.6585, 0.759], ["H", "4e", 0.3186, 0.5422, 0.8691], ["H", "4e", 0.4258, 0.0854, 0.1246], ["As", "4e", 0.0771, 0.6153, 0.2057], ["O", "4e", 0.0793, 0.7425, 0.6387], ["O", "4e", 0.086, 0.6171, 0.3945], ["O", "4e", 0.1693, 0.0456, 0.4292], ["O", "4e", 0.222, 0.1969, 0.6738], ["O", "4e", 0.2683, 0.1001, 0.0307], ["O", "4e", 0.319, 0.5403, 0.2326], ["O", "4e", 0.4114, 0.5993, 0.8383]], "relaxed_in": "r²SCAN+rVV10", "starting_structure": "a measured one from the Crystallography Open Database"}}, "values": {"exfoliation_energy_meV_per_Å2": 50.0, "exfoliation_energy_meV_per_atom": 83, "exfoliation_energy_without_relaxing_the_layer_meV_per_Å2": 90.5, "layer_band_gap_eV": 5.38, "layer_gap_is_direct": null, "layer_least_direct_gap_eV": 5.39, "layer_least_direct_gap_at": "Γ", "layer_band_gap_hse06_eV": 6.43, "layer_ionisation_energy_eV": 6.88, "layer_electron_affinity_eV": 1.5, "layer_magnetic_order": "none", "layer_thickness_between_outermost_nuclei_Å": 6.89, "layer_strain_when_freed_percent": {"least": -6.3, "greatest": -0.6}, "layer_spacing_in_the_crystal_Å": 5.73, "shortest_contact_between_layers_Å": 1.62}, "ground_state": {"method": "r²SCAN+rVV10", "program": "dft", "energy_above_hull_meV_per_atom": 0, "magnetic_order": "none"}, "notes_on_the_results": {"notes": ["The layer changes its shape when it's freed, with atoms moving by up to 1.9 Å.", "The layer's gap comes out indirect, with its valence top at X and its conduction bottom at Γ, but by under 0.1 eV, too little for the method to settle.", "In HSE06, by the DFT code, at the same positions and without spin–orbit coupling, the layer's gap is 6.43 eV, direct or nearly so. The crystal's gap in HSE06 is 6.75 eV.", "The lowest empty level lies so near the vacuum's that it may be a diffuse state, which spreads out from the layer's faces. Its depth, and so the gap and the affinity, can depend much on the functional."]}, "run_times": {"this_property": ["r²SCAN+rVV10 single point, 13 runs (60 atoms): from 11 s (30 k-points) to 19 s (9 k-points, cell with vacuum) on 16 vCPUs (AMD EPYC), summing to 3.0 min.", "r²SCAN+rVV10 relaxation in a fixed cell, 10 runs (60 atoms): from 24 s (30 k-points, 7 steps) to 93 s (6 k-points, cell with vacuum, 19 steps) on 16 vCPUs (AMD EPYC), summing to 7.0 min.", "r²SCAN+rVV10 single point with band energies, 2 runs (60 atoms, 9 k-points, cell with vacuum): 38 s (bands at 21 k-points) and 52 s (bands at 25 k-points) on 16 vCPUs (AMD EPYC).", "HSE06 single point with band energies (60 atoms, 4 k-points, bands at 1 k-point, cell with vacuum): 57 s on 32 vCPUs (AMD EPYC).", "HSE06 single point with band energies (60 atoms, 12 k-points, bands at 1 k-point): 24 s on 16 vCPUs (AMD EPYC).", "Together these used 3.7 vCPU-hours."]}}